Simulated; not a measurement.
{"step": "CH3CHC(O)CHCHCHCH* → CH3CHC(O)CHCHCHC* + H*", "face": "Ir(111)", "about": "Part of a network of reactions for the thermal atomic layer deposition of Ir on itself. The slab was cut from the crystal at rev-vdW-DF2's lattice (a = 3.859 Å), and is 11.1 Å thick, with its lowest 67% of atoms held. In rev-vdW-DF2's tests of this slab with Cl, CO and an adatom, a finer k-mesh than the energies' moved an energy of adsorption by up to 0.02 eV (1.0%), a wider cell (where the site was the same) by 0.05 eV (2.3%), and more held layers by 0.06 eV (2.9%), where the percentages are of those energies' mean size.", "method": "Plane-wave PAW DFT in our DFT code. rev-vdW-DF2 made the structures and vibrations, from starts that learned potentials proposed, and r²SCAN+rVV10, optB88-vdW and RPBE are single points on those structures. optB88-vdW is close kin to rev-vdW-DF2, so their agreement shows little, and RPBE has no dispersion, so it binds large fragments too weakly. A star marks what is adsorbed. Each fragment is alone in its cell on a clean face, where a film that grows is crowded and rough. Energies are electronic, with no zero-point energy unless they say so. The slab is Ir96, with its lowest 64 atoms held, in a cell of 1.03 nm² by 27.5 Å, with a dipole correction. Its k-mesh is 2×2 shifted for structures and 3×3 shifted for energies, which are extrapolated from a Gaussian smearing of 0.2 eV. Each energy had a search for lower electronic states. rev-vdW-DF2's also tested for a magnet, and the other methods have spin only where it found one. Wavenumbers are with the slab held still, so by the reduced mass the stretch of a bond to one of its atoms is too low, by up to about half where that atom is much the lighter. Reactants and products are each at their lowest found, and apart, from runs that aren't among those timed here. Atoms count as bonded within 1.22 times the sum of their covalent radii plus 0.1 Å, and hollows of different stacking aren't told apart.", "search": "The learned potential PET-MAD began 18 scans and 40 guesses with the bonds half made, and refined the lowest, which it also tried at 24 other places. Another learned potential climbed from 32 copies of the lowest tops. DFT tried 4 of the lowest paths, and a lower one may exist. Moves between sites and conformers are taken to be faster than the step. One calculator jumped between all these structures, which is the likely cause of any warning on its trajectory's energy.", "known_errors": ["Against 15 barriers of small molecules on Ru, Rh, Ir and NiAl, derived from measurements (three are those of functionals that match molecular beams, one of them RPBE), the mean absolute error was 0.41 eV (46% of the mean size) in rev-vdW-DF2, 0.50 (55%) in r²SCAN+rVV10, 0.35 (39%) in optB88-vdW and 0.16 (18%) in RPBE. On average rev-vdW-DF2 put the 7 from the gas 0.56 eV (77%) too low, the 5 splittings on the surface 0.29 eV (31%) too low and the 3 recombinations 0.28 eV (22%) too high. In rev-vdW-DF2, 29 differences between them of over 0.2 eV (0.87 on average) were 58% off, and 86% had the right sign. So rev-vdW-DF2 missed our pass mark (0.2 eV and 25%, with differences under 50% off and 85% right in sign). RPBE met it. Trends between faces are barely tested. No measured case had a halogen, a precursor or a large ligand, or was on Mo or a silicide.", "A random 162 steps were searched again on PET-MAD alone, about three times as hard and from another seed. In rev-vdW-DF2 its top was over 0.1 eV lower (about 14% of a typical barrier) in 24, and that much higher in 11. Only 10 of the lower ones were converged saddles that lead to the products, and those were at most 0.5 eV lower.", "As a test of the program alone, VASP made r²SCAN+rVV10 single points on the same structures for 1099 steps of smaller fragments without spin. Its barriers differed from our DFT code's by a mean 0.004 eV (0.6% of their mean size), and by at most 0.03."], "outcome": "The top is a saddle that was converged on DFT's forces, with a negative curvature along its mode. DFT relaxations from its two sides gave the structures before and after it. Those could stop at 0.05 eV/Å, so either may be a shelf and no true minimum.", "top_above_the_reactants_eV": {"rev-vdW-DF2": 0.53, "r²SCAN+rVV10": 0.51, "optB88-vdW": 0.61, "RPBE": 0.57, "range": "0.10 eV, 18% of their mean size (0.10 eV without RPBE)"}, "reaction_energy_eV": {"rev-vdW-DF2": 0.02, "r²SCAN+rVV10": -0.06, "optB88-vdW": 0.05, "RPBE": 0.01, "range": "0.11 eV, of values near zero (0.11 eV without RPBE)", "signs": "differ"}, "rates": {"about": "By transition-state theory, at kT/h over the highest in free energy of the top and the two sides, with no tunnelling, diffusion or count of equivalent paths. Where two fragments meet, a constant is per site, and is to be multiplied by both coverages. The adsorbate's atoms vibrate harmonically on a rigid slab, with imaginary modes and those under 50 cm⁻¹ raised to that, which understates the entropy of what is loosely bound.", "°C": [200, 300, 400], "forward": {"rev-vdW-DF2_zero_point_change_to_the_top_eV": -0.15, "rev-vdW-DF2_prefactor_over_the_top_at_300_°C_per_s": "8.3e+12", "log10_rate_constant_per_s": {"rev-vdW-DF2": [8.7, 9.5, 10.1], "r²SCAN+rVV10": [9.0, 9.7, 10.3], "optB88-vdW": [7.9, 8.8, 9.5], "RPBE": [8.4, 9.2, 9.8], "range": [1.1, 0.9, 0.8], "range_without_RPBE": [1.1, 0.9, 0.8]}}, "backward": {"rev-vdW-DF2_zero_point_change_to_the_top_eV": -0.04, "rev-vdW-DF2_prefactor_over_the_top_at_300_°C_per_s": "2.3e+12", "log10_rate_constant_per_s": {"rev-vdW-DF2": [7.3, 8.2, 8.8], "r²SCAN+rVV10": [6.7, 7.7, 8.4], "optB88-vdW": [6.7, 7.7, 8.4], "RPBE": [6.8, 7.8, 8.5], "range": [0.6, 0.5, 0.4], "range_without_RPBE": [0.6, 0.5, 0.4]}}}, "in_rev-vdW-DF2": {"apart": {"CH3CHC(O)CHCHCHCH*": "C to 2 Ir; C to 1 Ir (×4); O to 1 Ir", "CH3CHC(O)CHCHCHC*": "C to 3 Ir; C to 1 Ir (×4); O to 1 Ir", "H*": "H to 1 Ir"}, "along_the_path": {"before": {"eV_against_the_top_on_the_structures_mesh": -0.52, "parting_C1–H2_Å": 1.1, "bonded": "C to 2 Ir; C to 1 Ir (×4); O to 1 Ir"}, "top": {"eV_against_the_top_on_the_structures_mesh": 0.0, "parting_C1–H2_Å": 1.54, "bonded": "C to 3 Ir; H to 1 Ir; C to 1 Ir (×4); O to 1 Ir"}, "after": {"eV_against_the_top_on_the_structures_mesh": -0.39, "parting_C1–H2_Å": 2.43, "bonded": "C to 3 Ir; H to 1 Ir; C to 1 Ir (×4); O to 1 Ir"}}, "at_the_top": {"bonds_to_the_slab_Å": {"C1–Ir(s)": [1.97, 2.12, 2.14], "H2–Ir(s)": [1.67], "C3–Ir(s)": [2.15], "C5–Ir(s)": [2.18], "C7–Ir(s)": [2.16], "O10–Ir(s)": [2.08], "C11–Ir(s)": [2.19]}, "own_bonds_Å": {"C1–C3": 1.44, "C3–C5": 1.52, "C5–C7": 1.52, "C7–C9": 1.46, "C9–O10": 1.31, "C9–C11": 1.48, "C11–C13": 1.52}, "bader_charge_e": -0.79, "bader_charges_e": {"C1": -0.35, "C3": -0.06, "C5": -0.06, "C7": -0.1, "C9": 0.66, "O10": -1.03, "C11": -0.08, "C13": 0.04}, "work_function_eV": {"clean": 5.75, "with_it": 4.79}, "d_band_centre_of_the_bonded_atoms_when_clean_eV": -2.13, "largest_move_of_a_slab_atom_Å": 0.2, "wavenumbers_cm-1": "829i 94 159 184 230 265 275 324 338 381 417 421 458 478 512 541 585 597 636 671 804 822 858 922 927 953 973 1004 1032 1067 1121 1152 1173 1271 1284 1323 1345 1351 1421 1425 1899 2913 2932 2965 2980 2986 2999 3028", "structure_Å": "C1 0.00 0.00 1.35; H2 -0.09 -1.46 1.84; C3 -0.96 0.82 2.06; H4 -1.64 0.35 2.78; C5 -0.84 2.33 2.05; H6 -0.12 2.77 2.76; C7 -2.25 2.90 2.11; H8 -3.00 2.30 2.63; C9 -2.48 4.34 2.15; O10 -1.45 5.16 2.10; C11 -3.83 4.93 2.28; H12 -4.57 4.16 2.56; C13 -3.90 6.14 3.19; H14 -3.25 6.96 2.84; H15 -4.93 6.51 3.25; H16 -3.57 5.87 4.21; Ir(s) -1.53 0.57 0.00; Ir(s) -0.07 -1.80 0.20; Ir(s) 1.37 0.57 0.07; Ir(s) -0.07 2.91 0.10; Ir(s) -2.81 2.91 0.02; Ir(s) -1.38 5.34 0.03; Ir(s) -4.18 5.29 0.15"}}, "run_times": ["a search for a fragment's poses with the learned potential PET-MAD (112 atoms): 935 s on 16 vCPUs (AMD EPYC).", "a search for a step's saddles with the learned potential PET-MAD (112 atoms): 1,912 s on 16 vCPUs (AMD EPYC).", "rev-vdW-DF2 search for a saddle and its ends in our DFT code, with the learned potential PET-MAD choosing the steps, 2 runs (112 atoms): 837 to 1,380 s each on 16 vCPUs (AMD EPYC).", "rev-vdW-DF2 relaxation of a slab in our DFT code (96 atoms): 58 s on 16 vCPUs (AMD EPYC).", "rev-vdW-DF2 single point on a slab in our DFT code, with a search for lower electronic states, 3 runs (96 to 112 atoms): 30 to 770 s each on 16 vCPUs (AMD EPYC).", "r²SCAN+rVV10 single point on a slab in our DFT code, with a search for lower electronic states, 2 runs (96 to 112 atoms): 206 to 431 s each on 16 vCPUs (AMD EPYC).", "optB88-vdW single point on a slab in our DFT code, with a search for lower electronic states, 2 runs (96 to 112 atoms): 52 to 137 s each on 16 vCPUs (AMD EPYC).", "RPBE single point on a slab in our DFT code, with a search for lower electronic states, 2 runs (96 to 112 atoms): 39 to 112 s each on 16 vCPUs (AMD EPYC).", "searches for saddles and their ends with a learned potential, and not DFT (112 atoms): 27 s on one shared H100.", "rev-vdW-DF2 force constants of an adsorbate by finite differences in our DFT code, 3 runs (112 atoms): 1,047 to 1,324 s each on 16 vCPUs (AMD EPYC)."]}